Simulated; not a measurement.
{"title": "Selective deposition: Hf(NMe₂)₄ [tetrakis(dimethylamido)hafnium] on a layer of the inhibitor hexyne [3-hexyne] on bare TiN(100)", "layer": {"each_molecule_binds_by": "hexyne → C₆H₉* + ½ H₂", "molecules_in_the_full_cell": 5, "molecules_per_nm2": 2.8, "note": "The layer is taken as given here, whether or not it would form and last at a process's temperature."}, "notation": "A star marks what is bound to the surface, and an inhibitor's group is written as its formula in square brackets.", "series": [{"series": "Selective deposition: Hf(NMe₂)₄ [tetrakis(dimethylamido)hafnium] on a layer of hexyne [3-hexyne] on each surface", "what_changes": "the surface"}, {"series": "Selective deposition: each precursor on a layer of hexyne [3-hexyne] on bare TiN(100)", "what_changes": "the precursor"}, {"series": "Selective deposition: Hf(NMe₂)₄ [tetrakis(dimethylamido)hafnium] on a layer of each inhibitor on bare TiN(100)", "what_changes": "the inhibitor"}], "method": {"slab": "The slab was cut from the bulk crystal, with 4 atomic layers. The lowest 2 are held at the bulk's places. Its pattern was then repeated in a wider cell. Learned potentials proposed the layer's packing. For this record DFT relaxed all but the 80 held atoms of the slab's 235 (Ti₈₀C₃₀H₄₅N₈₀), in a periodic cell of 13.36 by 13.36 Å at 90° (1.78 nm²) that is 30 Å high. Those atoms and that height are the full layer's.", "dft": "Plane-wave PAW DFT, with a cutoff of 510 eV (around which the plane waves fade out), a 2×2 mesh of k-points shifted from Γ by 0.5 and 0.5 of a step, Gaussian smearing of 0.2 eV and a dipole correction. Each gas is one molecule in a box, at the same cutoff. Structures were converged on r²SCAN+rVV10's own forces, to 0.05 eV/Å, or at worst 0.1, unless a doubt says otherwise, by our optimiser, in which a learned potential only chooses the next point. Each energy is then a single point with a search for lower electronic states, magnetic ones included. The values in optB88-vdW and rev-vdW-DF2 are such single points on r²SCAN+rVV10's structures, and not those methods' own minima or saddles.", "search": "The structures were proposed by the potential PET-MAD (PET-MAD-S 1.6, learned from r²SCAN without spin), with D3(BJ) added. For binding, the whole precursor was dropped on the layer from up to 40 starts, and the lowest were briefly annealed with the layer. A reaction's own start counts as bound too, unless the potential's way in to it has a hump that would hinder it. A lower start behind such a hump is noted, or listed as a reaction if it binds by over 1.8 eV. Each search's energies count from the lowest, in DFT, of a few forms of the layer alone, among them any lower one that it had itself made. These reactions were searched, unless a note says otherwise: the sort that is fastest on the clean face and up to two others, at the roomiest places that the layer leaves, and the likeliest of a few sorts of attack on the inhibitor. For each, the precursor was lowered into the layer from up to 40 starts, held with its bonds half made, and annealed. The lowest structures were climbed to saddles, or scanned along those bonds. Where the top was low, the precursor was also drawn back out by stages, to look for a higher point on its way in. DFT then converged the best path's top and its products, but didn't follow the path between them. A saddle has a negative curvature in DFT along the reacting bonds, and may have soft unstable motions besides. Where none was reached, the top is a structure that springs held, without the springs' energy, which can lie above or below the true saddle. Where the way in has a top too, the values are for the one whose free energy at 500 K is estimated to be higher, and each rate takes whichever is higher by its own method and temperature. A second learned potential also annealed some of the best structures, and its structure is used where DFT found that clearly lower. A lower pose or path, or another reaction altogether, may exist.", "warnings": "The optimiser's points go through the program's interface for dynamics, which can warn of a trajectory's energy whenever the search jumps to an unrelated structure. A real change of electronic state at a given structure shows against its single point, and is then listed as a doubt.", "states": "All of these are r²SCAN+rVV10's, unless a key names another method. An atom's number is its place in the cell, and a bonded neighbour is any atom within about 1.3 times the sum of the covalent radii, which at a saddle can be a mere contact. Energies count from the surface before the step, with any arriving gas far away. Atoms' moments are Hirshfeld's. The dipole is the whole cell's, and is positive where its positive end is on top. The room above a site is the mean distance to the inhibitors' nearest heavy atom from points 1.5, 3 and 4.5 Å above it, each counted up to 6 Å. Positions are those of the precursor and the atoms that hold it, with the vacuum along +z.", "rates": "Rates are by transition-state theory, from each named method's energies on r²SCAN+rVV10's structures, with a value for each temperature. The spread is the range of the methods' logarithms. rev-vdW-DF2 and optB88-vdW are close kin, so their agreement shows little. Gases are ideal, with their translation, rigid rotation, symmetry number and spin. Estimated vibrations come from a rule of ours, which turns a gas's rigid motions into soft vibrations and is fitted to calculated ones, so their prefactors are only typical ones. On 919 calculated states, most of them outside that fit, it misses the free energy's thermal part by 12% on average (about 13-fold in a rate at 280 °C), and by far more with bulky ligands, so it's shifted to match a like calculated state where there is one. For a bulky precursor that is bonded or reacting on an insulator's layer, that shift instead comes from fits of ours to how tightly its structure is held, made on about 4,000 calculated states. With each face left out in turn, they miss those states' thermal part by 5% on average (about threefold in a rate at 250 °C). They're less sure in the most crowded states, and at a top that is no saddle. On a conductor's layer the same fits are used, and are less sure, since they were made on insulators. They're corrected there by half of their mean miss on the clean face, for that precursor or else for others. Every site is taken to cover 0.2 nm², to match the calculated one, to ignore its neighbours and to trap each molecule that strikes it while it's empty. Desorption follows from that by detailed balance. “At once” marks a constant over kT/h, about 10¹³ s⁻¹, where this theory fails and no spread is given. A reaction's rate is how fast an unreacted site is converted for good, if that were its only reaction. A product can fall back until its by-product leaves, or until a further step uses it up, which is assumed to take a second. Only the time that a site spends unreacted is counted, so a rate can exceed that step's. An H atom that splits off an arriving molecule on a metal is assumed not to return. The rate includes the wait for a molecule, so it can't exceed the collisions, and methods that all reach that limit may still differ on the barrier. Tunnelling, other conformers and a weakly bound molecule's free gliding are left out, so the spread isn't the whole error. These are single steps on an ideal face, and not rates of growth."}, "known_errors": ["This method's transition states missed our check against measurements: r²SCAN+rVV10 put 18 of 19, mostly of small molecules on silicon and metals, lower against the gas than experiments do, and was off by 0.38 eV on average (76% of their mean size, or 3.7 decades in a rate at 250 °C), and rev-vdW-DF2 by 0.30 eV (59%). A second check judged r²SCAN+rVV10's mean errors by pass marks that we fixed beforehand. Its measurements are mostly of small molecules, and its desorptions mostly of weakly bound ones, near 200 K. The 55 free-energy barriers to desorption from metals were 22% off, mostly too high, which passes, but is no better than guessing one value for all (rev-vdW-DF2 was 30% off, mostly too low, and misses). Without Au and Ag r²SCAN+rVV10's error is 32%, which would miss. The 31 on bare oxides and graphite were 18% off, which passes (rev-vdW-DF2 was 29% off, and misses). The 20 prefactors of desorption were 1.5 decades off, mostly too high, which only just passes, but is no better than guessing one value for all. The 16 free-energy barriers to a first reaction on metals were 26% off, mostly too low, which misses (rev-vdW-DF2 was 26% off, mostly too low, and misses). The 14 free-energy barriers to a layer's decomposition on metals were 51% off, mostly too high, which misses, and is no better than guessing one value for all (rev-vdW-DF2 was 50% off, and misses). The worst was four times too high, in a perfect layer that left its fragments no free site, and 3 more layers gave no value. The 10 chances that a precursor reacts at a collision were 4.2 decades off, too high in 8, which misses, and is no better than guessing one value for all (rev-vdW-DF2 was 4.0 decades off, too high in 8, and misses). About half of those references are our estimates from the dose that saturates a face, whereas the calculation is for its best site. The 12 chances that H₂ or CH₄ reacts at a collision with a metal were 1.6 decades off, too high in 12, which passes (rev-vdW-DF2 was 1.0 decades off, too high in 10, and passes). The 43 full layers' densities were 27% off, which misses. On metals the outcome was right for 42 of 43 molecules that react on heating, and 18 of 27 that leave whole, which misses. Another 5 of its slowest cases hadn't ended. No rate was checked for a precursor of Mo, Ru or Hf, on a native oxide, or for any precursor on a layer.", "The layer is one packing in a small periodic cell, on an ideal slab, and a missing molecule repeats in every cell. A real layer has a range of gaps, and boundaries and dirt, and can spread aside to make room. A co-reactant can also change it, as by hydrolysing a silane's remaining ligands. So these numbers don't say whether a real film grows. No barrier in a layer has been checked against a measurement.", "Forty cases on layers were searched again, from another seed and with twice the effort. In r²SCAN+rVV10, 76 bound states moved by 0.06 eV on average (5% of the binding), and three were lower by 0.2 to 0.9 eV. 126 reactions' tops moved by 0.15 eV (13% of their mean distance from the gas's level): 12 were lower by 0.2 to 1.3 eV, and 14 higher by 0.2 to 1.0. So the fastest rate at 250 °C moved over a hundredfold on 17 of 75 faces. Both searches share their potentials and their rules for sites, and can miss the same path.", "Outside the rates, energies are electronic ones, extrapolated to no smearing, with no zero-point, thermal or entropy terms and no spin–orbit coupling. They hold for this slab and coverage, and the slab's size wasn't varied for this case.", "These are calculated steps on ideal slabs, and no forecast of whether or where a film grows, even where the methods agree. A rule that we built on such steps called 22 of 50 published cases of selective deposition rightly (44%), where always saying “no selectivity” gets 25."], "on_the_full_layer": {"the_layer_alone": {"room_above_the_roomiest_site_Å": 3.0, "work_function_eV": 3.19, "dipole_e_Å": -0.67}, "binding": {"doubts": ["Some of these results are doubtful; see the notes after them."], "value": {"quantity": "adsorption energy of the whole precursor, which is negative where it binds", "eV": {"r²SCAN+rVV10": -0.73, "optB88-vdW": -0.92, "rev-vdW-DF2": -0.6}, "agreement": "The slab's 3 methods with dispersion agree on the sign, and span 0.32 eV, or 44% of r²SCAN+rVV10's value."}, "held_by": "no bond or hydrogen bond, going by distances", "shortest_distances_Å": {"its N to an inhibitor's H": 2.55}, "height_of_its_Hf_above_the_undisturbed_layer's_highest_heavy_atom_Å": 2.1, "bader_charge_of_the_bound_molecule_e": 0.01, "notes": ["optB88-vdW's values are less sure, since the program warned of the bound precursor (density in vacuum).", "rev-vdW-DF2's values are less sure, since the program warned of the bound precursor (density in vacuum)."], "notes_on_the_results": {"doubts": ["The program warned of the electronic state or energy of the bound precursor (density in vacuum)."]}}, "reactions": [{"sort": "scission of one of its C–H bonds on the face's metal atoms", "equation": "Hf(NMe₂)₄ → C₈H₂₃HfN₄* + H*, by C–H scission, on the face's metal atoms"}], "not_searched": ["No attack on the inhibitor was searched, since none of the usual sorts suits it and this precursor.", "The clean face's reaction Hf(NMe₂)₄ → C₈H₂₃HfN₄* + H*, by C–H scission, with the H going to the face's N wasn't searched here.", "The clean face's reaction Hf(NMe₂)₄ → Hf(NMe₂)₃* + NMe₂* wasn't searched here."], "rates": {"celsius": [150, 250, 350], "gas_pressure_Pa": 10, "log10_collisions_with_a_site_per_second": [4.1, 4.1, 4.0], "the_whole_molecule": {"vibrations": "estimated", "entropy_of_adsorption_J_per_mol_K_at_250_C_and_1_bar": -215, "desorption": {"log10_rate_constant_per_second": {"r²SCAN+rVV10": [11.8, "at once", "at once"], "rev-vdW-DF2": ["at once", "at once", "at once"], "optB88-vdW": [9.4, 11.3, 12.5]}}, "log10_share_of_sites_taken_if_it_did_not_react": {"r²SCAN+rVV10": [-7.6, -9.1, -10.1], "rev-vdW-DF2": [-9.1, -10.3, -11.1], "optB88-vdW": [-5.3, -7.2, -8.5], "spread": [3.8, 3.1, 2.6]}}, "reactions": [{"equation": "Hf(NMe₂)₄ → C₈H₂₃HfN₄* + H*, by C–H scission, on the face's metal atoms"}]}}, "on_the_layer_with_one_molecule_missing": {"the_layer_alone": {"room_above_the_roomiest_site_Å": 3.6, "work_function_eV": 3.14, "dipole_e_Å": -0.61}, "binding": {"doubts": ["Some of these results are doubtful; see the notes after them."], "value": {"quantity": "adsorption energy of the whole precursor, which is negative where it binds", "eV": {"r²SCAN+rVV10": -1.05, "optB88-vdW": -1.24, "rev-vdW-DF2": -0.87}, "agreement": "The slab's 3 methods with dispersion agree on the sign, and span 0.37 eV, or 35% of r²SCAN+rVV10's value."}, "held_by": "no bond or hydrogen bond, going by distances", "shortest_distances_Å": {"its H to the face's Ti": 2.32}, "height_of_its_Hf_above_the_undisturbed_layer's_highest_heavy_atom_Å": 1.3, "bader_charge_of_the_bound_molecule_e": 0.01, "notes": ["optB88-vdW's values are less sure, since the program warned of the bound precursor (density in vacuum).", "rev-vdW-DF2's values are less sure, since the program warned of the bound precursor (density in vacuum)."], "notes_on_the_results": {"doubts": ["The program warned of the electronic state or energy of the bound precursor (density in vacuum)."]}}, "reactions": [{"sort": "scission of one of its C–H bonds on the face's metal atoms", "equation": "Hf(NMe₂)₄ → C₈H₂₃HfN₄* + H*, by C–H scission, on the face's metal atoms", "outcome": "Its products didn't keep their bonds as DFT relaxed them."}], "not_searched": ["No attack on the inhibitor was searched, since none of the usual sorts suits it and this precursor.", "The clean face's reaction Hf(NMe₂)₄ → C₈H₂₃HfN₄* + H*, by C–H scission, with the H going to the face's N wasn't searched here.", "The clean face's reaction Hf(NMe₂)₄ → Hf(NMe₂)₃* + NMe₂* wasn't searched here."], "rates": {"celsius": [150, 250, 350], "gas_pressure_Pa": 10, "log10_collisions_with_a_site_per_second": [4.1, 4.1, 4.0], "the_whole_molecule": {"vibrations": "estimated", "entropy_of_adsorption_J_per_mol_K_at_250_C_and_1_bar": -215, "desorption": {"log10_prefactor_per_second_at_250_C": 19.1, "arrhenius_activation_energy_eV_at_250_C": {"r²SCAN+rVV10": 0.94, "rev-vdW-DF2": 0.76, "optB88-vdW": 1.12}, "log10_rate_constant_per_second": {"r²SCAN+rVV10": [7.9, 10.1, 11.5], "rev-vdW-DF2": [10.0, 11.8, 12.9], "optB88-vdW": [5.7, 8.3, 10.0], "spread": [4.3, 3.5, 2.9]}}, "log10_share_of_sites_taken_if_it_did_not_react": {"r²SCAN+rVV10": [-3.8, -6.0, -7.5], "rev-vdW-DF2": [-5.9, -7.7, -8.9], "optB88-vdW": [-1.6, -4.2, -5.9], "spread": [4.3, 3.5, 3.0]}}}, "notes_on_the_results": {"doubts": ["No reaction with lasting products was found, which doesn't show that there is none."]}}, "run_times": ["annealing of the layer with the learned potential PET-MAD and D3(BJ), 2 runs (220 to 235 atoms): 536 to 1,223 s each on 16 vCPUs (AMD EPYC, Intel Xeon).", "search for the precursor's poses on the layer with the learned potential PET-MAD and D3(BJ), 2 runs (257 to 272 atoms): 2,483 to 2,554 s each on 16 vCPUs (AMD EPYC).", "search for the precursor's reaction in the layer with the learned potential PET-MAD and D3(BJ), 2 runs (257 to 272 atoms): 5,459 to 8,599 s each on 16 vCPUs (AMD EPYC).", "r²SCAN+rVV10 relaxation of a molecule in the DFT code, with the learned potential PET-MAD choosing the steps (37 atoms): 169 s on 16 vCPUs (AMD EPYC).", "r²SCAN+rVV10 single point of a molecule in the DFT code, with a search for lower electronic states (37 atoms): 47 s on 16 vCPUs (AMD EPYC).", "r²SCAN+rVV10 relaxation, with the learned potential PET-MAD choosing the steps, 5 runs (272 atoms): 151 to 872 s each on 32 vCPUs (AMD EPYC, Intel Xeon).", "anneals by molecular dynamics, and relaxations with a learned potential, and not DFT, 6 runs (257 to 272 atoms): 174 to 281 s each on one shared H100.", "r²SCAN+rVV10 single point, with a search for lower electronic states, 4 runs (272 atoms): 508 to 1,480 s each on 32 vCPUs (AMD EPYC, Intel Xeon).", "r²SCAN+rVV10 relaxation, with the learned potential PET-MAD choosing the steps, 7 runs (220 to 257 atoms): 79 to 1,141 s each on 16 vCPUs (AMD EPYC, Intel Xeon).", "r²SCAN+rVV10 single point, with a search for lower electronic states, 5 runs (220 to 257 atoms): 921 to 2,149 s each on 16 vCPUs (AMD EPYC, Intel Xeon).", "r²SCAN+rVV10 search for a saddle in the DFT code, with the learned potential PET-MAD choosing the steps, 2 runs (272 atoms): 1,411 to 1,531 s each on 32 vCPUs (AMD EPYC, Intel Xeon).", "rev-vdW-DF2 single point, with a search for lower electronic states, 3 runs (220 to 257 atoms): 431 to 1,540 s each on 16 vCPUs (AMD EPYC, Intel Xeon).", "optB88-vdW single point, with a search for lower electronic states, 3 runs (220 to 257 atoms): 433 to 977 s each on 16 vCPUs (AMD EPYC, Intel Xeon).", "rev-vdW-DF2 single point of a molecule in the DFT code, with a search for lower electronic states (37 atoms): 23 s on 16 vCPUs (AMD EPYC).", "optB88-vdW single point of a molecule in the DFT code, with a search for lower electronic states (37 atoms): 24 s on 16 vCPUs (AMD EPYC).", "rev-vdW-DF2 single point, with a search for lower electronic states, 3 runs (272 atoms): 339 to 659 s each on 32 vCPUs (AMD EPYC, Intel Xeon).", "optB88-vdW single point, with a search for lower electronic states, 3 runs (272 atoms): 306 to 1,121 s each on 32 vCPUs (AMD EPYC, Intel Xeon).", "r²SCAN+rVV10 search for a saddle in the DFT code, with the learned potential PET-MAD choosing the steps, 2 runs (257 atoms): 1,388 to 3,355 s each on 16 vCPUs (AMD EPYC, Intel Xeon)."]}